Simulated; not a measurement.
{"formula": "IrPtB", "space_group": "P2_1/m", "property": "Bader charges", "method": {"name": "r²SCAN, with Bader's analysis of the density", "program": "our DFT code", "known_error": "In our tests on over 100 crystals, our DFT code's and VASP's mean charges of an element differed by 0.01 e in the median, and by about 0.3 e at most, in perchlorates, where our DFT code's match a calculation with all the electrons."}, "notes": ["A Bader charge is not an oxidation state: in a salt it's usually smaller, and in an alloy it also counts how the atoms share the space.", "Our own script averages the atoms' charges, and gives any maximum of the density on a bond between two like atoms of a non-metal or metalloid to those atoms.", "Electrons between the atoms, as in an electride, count as an atom's unless the density has a maximum there.", "The values leave out spin–orbit coupling."], "caution": "The crystal's structure or ground state is in some doubt; see the notes after the results.", "values": {"mean_charges_e": {"Ir": -0.22, "Pt": -0.24, "B": 0.45}, "mean_basin_volumes_Å3": {"Ir": 16.2, "Pt": 16.4, "B": 5.7}}, "structure": {"cell": {"a": 4.752, "b": 2.834, "c": 5.682, "beta": 90.1}, "sites": [["Ir", "2e", 0.243, 0.25, 0.4973], ["Pt", "2e", 0.2451, 0.25, 0.9999], ["B", "2e", 0.5902, 0.25, 0.2588]], "relaxed_in": "r²SCAN", "starting_structure": "a calculated one from the Alexandria database"}, "ground_state": {"method": "r²SCAN", "program": "our DFT code", "energy_above_hull_meV_per_atom": 62, "magnetic_order": "none"}, "notes_on_the_results": {"notes": ["The remaining notes are on the crystal's structure and ground state.", "The crystal lies 62 meV per atom above another structure of this formula, one from our own calculations in space group Fddd."]}, "run_times": {"this_property": ["Our DFT code, r²SCAN single point with Bader charges (6 atoms, 1,120 k-points): 68 s on 4 vCPUs (Intel Xeon)."]}}